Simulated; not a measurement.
{"formula": "RhPS", "space_group": "P2_13", "property": "refractive index and optical absorption", "method": {"name": "r²SCAN by independent particles, moved to HSE06's gap, without excitons, local fields, phonons or spin–orbit coupling", "program": "dft", "known_error": "In our tests on 54 crystals with direct gaps over 1.2 eV, it missed the refractive index measured below the gap by 3% on average, while Abbe numbers were about a quarter too high, and absorption near the edge was often only half the measured."}, "notes": ["The onsets share the error of HSE06's gap. In our tests on 13 compounds of Ru, Rh or Os without moments, to which it gave under 2.3 eV, HSE06's gap was always wider than the measured one, by 0.35 eV on average.", "Coordinates of k are in the reciprocal axes of the conventional cell.", "The remaining notes are on the crystal's structure and ground state.", "The gap in r²SCAN is typically 20 to 30% too narrow, by our tests."], "caution": "Some of these results are doubtful; see the notes after them.", "structure": {"cell": {"a": 5.664}, "sites": [["Rh", "4a", 0.0065, 0.0065, 0.0065], ["P", "4a", 0.6097, 0.6097, 0.6097], ["S", "4a", 0.39, 0.39, 0.39]], "relaxed_in": "r²SCAN", "starting_structure": "a calculated one from the Materials Project"}, "values": {"refractive_index_at_long_wavelengths": 3.76, "electronic_permittivity": 14.1, "refractive_index_at_589_nm": 4.45, "abbe_number": null, "onset_of_direct_absorption_at_1_per_μm_eV": 2.47, "onset_above_band_gap_eV": 0.25, "onset_of_direct_absorption_at_10_per_μm_eV": 2.61, "direct_absorption_at_589_nm_per_μm": 0, "efficiency_of_an_ideal_solar_cell_0.5_μm_thick_by_direct_absorption_percent": 11.4}, "ground_state": {"method": "r²SCAN", "program": "dft", "energy_above_hull_meV_per_atom": 17, "magnetic_order": "none"}, "notes_on_the_results": {"notes": ["Every transition is moved up by 0.54 eV, which makes the least direct gap 2.46 eV, as in HSE06. The band gap in HSE06 is 2.23 eV, and without phonons nothing is absorbed between the two.", "The transition across r²SCAN's least direct gap, at a point near k = (0.42, 0, 0.34), is weak: its Kane energy 2|p|²/m is 0.29 eV, as a mean over polarisations. The first transition at that point whose mean Kane energy is 1 eV or more lies 0.25 eV higher.", "Up to 9 eV, the mean ε₂, smoothed, has peaks of 24 at 3.3 eV and 24 at 3.9 eV.", "The index rises by 1.2247 from 656 to 486 nm, for an Abbe number of 2.8, which doesn't count, since the crystal absorbs at or near those wavelengths.", "Sunlight (AM1.5G) offers 10.1 mA/cm² above the band gap of 2.23 eV, of which a film 500 nm thick on a mirror, with no reflection at its front, absorbs 6.5 by direct transitions. With only the radiative loss of a perfect absorber with that gap, a film's efficiency would be 11.4%.", "The remaining notes are on the crystal's structure and ground state.", "The crystal lies 17 meV per atom above another structure of this formula, one from Alexandria in space group Pca2_1."]}, "run_times": {"this_property": ["HSE06 single point with band energies, 2 runs (12 atoms, 54 k-points): 20 s (bands at 6 k-points) and 22 s (bands at 1 k-point) on 16 vCPUs (AMD EPYC).", "r²SCAN single point with independent-particle optics, 2 runs (12 atoms, 5×5×5 k-mesh): 11 s (1 k-point for the optics, 39 empty bands) and 1.8 min (59 empty bands) on 4 vCPUs (AMD EPYC).", "Together these used 19 vCPU-minutes."]}}